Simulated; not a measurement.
{"formula": "FePt6Zn5", "space_group": "Immm", "property": "relaxed structure and formation energy", "method": {"name": "r²SCAN", "program": "our DFT code", "known_error": "On magnetic metals in our tests, it missed measured formation enthalpies by 0.08 eV per atom and volumes by 2% on average. Its competing phases and elements may have used any of our builds. Put on one zero, their energies agreed within 0.13 meV per atom in nine of ten, but about one magnetic run in fifty ended in another state."}, "notes": ["A learned potential took the relaxation's first steps, and DFT finished it. No distortion of lower symmetry was looked for, except any that an order of spins or orbitals brings, so the crystal may be unstable against one.", "The values with spin–orbit coupling rest on a further run, with no atom moved and the spins started along c. All the others leave it out. In our tests on six compounds, our DFT code and VASP differed by 0.01 eV per atom on average in the coupling's effect on the formation energy.", "The hull is built from a list of measured and predicted phases of these elements, in the same method. Most of those were relaxed by a learned potential and then loosely by DFT, which in a few left the potential's cell as it was.", "In our tests the cohesive energies of 22 transition metals missed by 0.4 eV per atom on average, and a compound carries its elements' errors in proportion.", "The states at the Fermi level are averaged over about 0.1 eV.", "A label such as Pt1 counts that element's sites, in the structure's order.", "The formation energy is relative to ferromagnetic bcc Fe, fcc Pt and hcp Zn.", "Our list of phases has no other structure of this formula, so none was compared.", "r²SCAN puts the magnetic metals Cr, Fe and Co too low in energy beside many of their compounds, so one that has been made can seem unstable, most of all where that element is among its competing phases. In our tests, the formation energies of CoSb, Co₂P, Zr₂Co, HfCo₂, FeGe, FeSi and Cr₃Si lay about 0.1 to 0.2 eV per atom above measured ones, but those of Pt's alloys with Cr or Fe (CrPt₃, FePt, FePt₃ and Fe₃Pt) lay about as far below.", "r²SCAN can give a metal moments that are too large, or that the real one lacks, and can choose the wrong order."], "caution": "Some of these results are doubtful; see the notes after them.", "values": {"formation_energy_eV_per_atom": -0.572, "energy_above_hull_meV_per_atom": 12, "cohesive_energy_eV_per_atom": 4.41, "band_gap_eV": 0.0, "states_at_fermi_level_per_eV_per_atom": 0.26, "unenhanced_sommerfeld_coefficient_mJ_per_K2_per_mol_of_atoms": 0.61, "density_g_per_cm3": 15.19, "volume_Å3_per_atom": 14.15, "magnetic_order": "antiferromagnetic", "kind_of_order_is_decided_in_this_method": false, "net_moment_μB_per_formula_unit": 0.0, "formation_energy_with_spin_orbit_eV_per_atom": -0.543, "band_gap_with_spin_orbit_eV": 0.0, "states_at_fermi_level_with_spin_orbit_per_eV_per_atom": 0.26, "dimensions_of_bonding": 3, "is_polar": false, "nearest_neighbours_Å": {"Pt–Zn": 2.64, "Fe–Pt": 2.65}, "neighbours": {"Fe": "8 Pt at 2.65 Å and 4 Zn at 2.85 Å [cuboctahedron]", "Pt1": "6 Zn (2 at 2.64, 2 at 2.66 and 2 at 2.69 Å), 2 Fe at 2.65 Å and 4 Pt at 2.85 Å [cuboctahedron]", "Pt2": "1 Fe at 2.65 Å, 7 Zn (2 at 2.66, 3 at 2.67 and 2 at 2.68 Å) and 4 Pt at 2.85 Å [cuboctahedron]", "Zn1": "8 Pt (4 at 2.67 and 4 at 2.69 Å) and 4 Zn at 2.84 Å [cuboctahedron]", "Zn2": "8 Pt (2 at 2.66, 2 at 2.67 and 4 at 2.68 Å) and 4 Zn (2 at 2.84 and 2 at 2.87 Å) [cuboctahedron]", "Zn3": "8 Pt (2 at 2.64, 4 at 2.66 and 2 at 2.67 Å), 2 Fe at 2.85 Å and 2 Zn at 2.87 Å [cuboctahedron]"}, "lowest_mixture_of_other_formulas": [{"formula": "PtZn", "space_group": "P4/mmm", "share_of_atoms": 0.833, "formation_energy_eV_per_atom": -0.632, "structure_is_from": "the Materials Project"}, {"formula": "FePt", "space_group": "P4/mmm", "share_of_atoms": 0.167, "formation_energy_eV_per_atom": -0.341, "structure_is_from": "the Materials Project"}], "energy_above_that_mixture_meV_per_atom": 12}, "structure": {"cell": {"a": 4.042, "b": 6.96, "c": 12.072}, "sites": [["Fe", "2a", 0, 0, 0], ["Pt", "4h", 0, 0.2544, 0.5], ["Pt", "8l", 0, 0.2477, 0.1665], ["Zn", "2d", 0.5, 0, 0.5], ["Zn", "4i", 0, 0, 0.3353], ["Zn", "4j", 0.5, 0, 0.1669]], "relaxed_in": "r²SCAN", "before_relaxation": {"source": "a calculated one from the Alexandria database", "space_group": "Immm", "cell": {"a": 4.081, "b": 7.084, "c": 12.1}, "sites": [["Fe", "2a", 0, 0, 0], ["Pt", "4h", 0, 0.2532, 0.5], ["Pt", "8l", 0, 0.2473, 0.1664], ["Zn", "2d", 0.5, 0, 0.5], ["Zn", "4i", 0, 0, 0.3351], ["Zn", "4j", 0.5, 0, 0.1661]]}}, "notes_on_the_results": {"notes": ["The magnetic order is undecided, since the lowest states are too close to rank with confidence."]}, "run_times": {"relaxation_and_ground_state": ["The learned potential PET-OMat, first guess at the structure, which DFT may not use (12 atoms): 12 s on 4 vCPUs (AMD EPYC).", "Our DFT code, r²SCAN single point, 4 runs (12 atoms): from 12 s (48 k-points, spin-polarised) to 28 s (240 k-points, spin-polarised, light settings) on 4 vCPUs (AMD EPYC), summing to 83 s.", "Our DFT code, r²SCAN single point, 8 runs (spin-polarised): from 11 s (12 atoms, 288 k-points, light settings) to 47 s (24 atoms, 288 k-points) on 16 vCPUs (AMD EPYC), summing to 3.3 min.", "Our DFT code, r²SCAN relaxation, 4 runs (spin-polarised): from 22 s (12 atoms, 243 k-points, 5 steps) to 74 s (24 atoms, 288 k-points, 4 steps) on 16 vCPUs (AMD EPYC), summing to 2.6 min.", "Our DFT code, r²SCAN single point with band energies (24 atoms, 288 k-points, bands at 215 k-points, spin-polarised): 2.0 min on 16 vCPUs (AMD EPYC).", "Our DFT code, r²SCAN single point with density of states (24 atoms, 63 k-points, 504-point k-mesh for the density of states, spin-polarised): 49 s on 16 vCPUs (AMD EPYC).", "Our DFT code, r²SCAN+SOC single point with density of states (24 atoms, 63 k-points, 504-point k-mesh for the density of states): 3.6 min on 16 vCPUs (AMD EPYC).", "Together these used 3.4 vCPU-hours."]}}